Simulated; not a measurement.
{"formula": "In3GaO6", "space_group": "Ia-3", "property": "thermal expansion", "method": {"name": "the quasi-harmonic approximation to first order (Grüneisen's relation), by finite displacements in r²SCAN", "program": "The DFT code for the forces and stresses, with our own scripts for the phonons and their sums", "known_error": "In our test of r²SCAN on 31 insulators without moments, mostly simple and all bonded in three dimensions, the mean coefficient near 300 K was typically 9% from the measured one, and nine in ten were within 20%."}, "notes": ["The phonons are frozen waves at one special wavevector, in a supercell of 80 atoms, with the crystal pulled and pushed by up to 0.8%.", "The modes and the stiffness are kept as at 0 K, so above 300 K a real crystal's coefficient usually rises further than these do.", "The full quasi-harmonic approximation, which lets the crystal soften as it swells and here, as a simplification, takes each frequency as a straight line in the strain, tends to overshoot in insulators.", "The middle third of the modes may mix unlike ones, so its mean frequency may be that of none of them.", "In our test, a finer set of wavevectors typically moved the Grüneisen parameter of a group of modes by under 0.1, but by up to 0.4, and its mean frequency by up to 6%.", "The listed modes are at the volume of 0 K, and their Grüneisen parameters are for pressure from all sides. A single mode's is less sure than a group's, above all at a low frequency.", "Left out are defects, melting and other changes of phase, and any anharmonicity beyond the modes' shift with strain.", "A mean coefficient is over the directions, and at one temperature unless a range is named. The bulk moduli are Reuss's bound. Those at 0 and 300 K are the static lattice's at those temperatures' volumes, so they have only the softening that comes from swelling. The modes are grouped by frequency, and their Grüneisen parameters are weighted by heat capacity. Those, the thermal pressures and any compliances are at the volume of 0 K with zero-point motion, and the mean coefficient is the thermal pressure over three times the modulus there.", "The remaining notes are on the crystal's structure and ground state.", "The gap of an oxide of Zn, Cd, In or tetravalent Sn in r²SCAN is often half the real one."], "caution": "The crystal's structure or ground state is in some doubt; see the notes after the results.", "values": {"mean_linear_expansion_at_300_K_1e-6_per_K": 7.5, "mean_linear_expansion_by_temperature_1e-6_per_K": {"100 K": 2.7, "200 K": 5.9, "300 K": 7.5, "400 K": 8.2, "500 K": 8.7, "700 K": 9.1, "1000 K": 9.3, "1300 K": 9.4}, "mean_linear_expansion_from_300_to_1000_K_1e-6_per_K": 8.8, "fully_quasi_harmonic_expansion_at_300_K_1e-6_per_K": 7.7, "mean_gruneisen_parameter_at_300_K": 1.45, "mean_frequency_by_third_of_the_modes_cm-1": {"lowest": 148, "middle": 326, "highest": 530}, "gruneisen_parameter_by_third_of_the_modes": {"lowest": 1.1, "middle": 1.8, "highest": 1.4}, "part_of_mean_expansion_by_third_of_the_modes_1e-6_per_K": {"lowest": 2.4, "middle": 3.3, "highest": 1.8}, "thermal_pressure_at_300_K_MPa_per_K": 3.9, "zero_point_swelling_percent_of_volume": 0.71, "volume_at_300_K_Å3_per_atom": 12.39, "density_at_300_K_g_per_cm3": 6.84, "static_bulk_modulus_GPa": 177, "bulk_modulus_at_0_K_GPa": 172, "bulk_modulus_at_300_K_GPa": 170, "heat_capacity_at_constant_pressure_at_300_K_J_per_K_mol_atoms": 19.9, "specific_heat_at_300_K_J_per_g_K": 0.39, "calculated_wavevectors": [{"at": "H", "modes_as_cm-1_and_gruneisen_parameter": [[91, 0.0], [91, 0.0], [93, 1.6], [93, 1.6], [94, 0.2], [94, 0.2], [94, 0.2], [101, 1.2], [105, 1.2], [105, 1.2], [105, 1.2], [115, 0.7], [122, 1.2], [122, 1.2], [122, 1.2], [127, 0.6], [127, 0.6], [127, 0.6], [131, 0.9], [131, 0.9], [158, 1.3], [158, 1.3], [158, 1.3], [160, 2.0], [162, 1.3], [166, 1.4], [166, 1.4], [166, 1.4], [180, 1.24], [180, 1.24], [180, 1.24], [190, 2.08], [190, 2.08], [190, 2.08], [214, 0.93], [214, 0.93], [214, 0.93], [225, 1.84], [225, 1.84], [225, 1.84], [231, 0.98], [231, 0.98], [247, 2.03], [247, 2.03], [259, 2.14], [259, 2.14], [259, 2.14], [263, 2.73], [263, 2.73], [263, 2.73], [268, 1.17], [304, 2.53], [304, 2.53], [320, 2.26], [320, 2.26], [320, 2.26], [321, 1.78], [321, 1.78], [321, 1.78], [328, 2.28], [328, 2.28], [346, 1.31], [346, 1.31], [346, 1.31], [350, 1.97], [350, 1.97], [350, 1.97], [357, 0.89], [358, 2.25], [358, 2.25], [358, 2.25], [370, 1.83], [385, 1.4], [385, 1.4], [385, 1.4], [392, 0.98], [392, 0.98], [412, 1.34], [412, 1.34], [412, 1.34], [420, 1.01], [420, 1.01], [423, 1.42], [423, 1.42], [423, 1.42], [445, 1.64], [447, 1.43], [447, 1.43], [447, 1.43], [447, 1.77], [467, 1.92], [467, 1.92], [491, 1.27], [497, 0.91], [497, 0.91], [497, 0.91], [517, 1.11], [517, 1.11], [517, 1.11], [559, 1.65], [559, 1.65], [560, 1.39], [560, 1.39], [560, 1.39], [563, 1.67], [563, 1.67], [563, 1.67], [588, 1.47], [588, 1.47], [588, 1.47], [588, 1.31], [588, 1.31], [588, 1.31], [616, 1.51], [616, 1.51], [616, 1.51], [621, 1.53], [638, 1.52], [638, 1.52], [638, 1.52]]}]}, "structure": {"cell": {"a": 9.935}, "sites": [["In", "24d", 0.2864, 0, 0.25], ["Ga", "8a", 0, 0, 0], ["O", "48e", 0.0868, 0.1331, 0.6291]], "relaxed_in": "r²SCAN", "starting_structure": "an ordered model of a disordered alloy, made by putting other elements into a structure from the Materials Project or the Crystallography Open Database and relaxing it with the learned potential PET-OMat"}, "ground_state": {"method": "r²SCAN", "program": "dft", "energy_above_hull_meV_per_atom": 39, "magnetic_order": "none"}, "notes_on_the_results": {"notes": ["The wavevectors were chosen by the learned potentials PET-OMAD and PET-MAD, which give 7.8 and 7.8 × 10⁻⁶/K for the mean coefficient, on structures that the potentials relaxed and DFT didn't. In our tests on smaller cells such a set typically missed a denser one's mean coefficient by 1%, and one time in ten by 4%.", "No mode at these wavevectors has a negative Grüneisen parameter.", "In DFT the crystal has no imaginary mode at the wavevectors that were calculated for these numbers, near the volume that zero-point motion gives it. It is stable throughout the zone in the learned potentials PET-OMAD, PET-MAD and PET-OMat, on structures that the potentials relaxed and DFT didn't.", "A separate calculation of its harmonic spectrum, by frozen waves, found no imaginary mode at its own wavevectors.", "The remaining notes are on the crystal's structure and ground state.", "Another structure of this formula, one from Alexandria in space group R-3, lies 19 meV per atom below the crystal."]}, "run_times": {"this_property": ["The learned potential PET-OMAD, relaxation, and quasi-harmonic phonons in supercells (40-atom unit cell): 1.8 min on 16 vCPUs (AMD EPYC).", "The learned potential PET-MAD, relaxation, and quasi-harmonic phonons in supercells (40-atom unit cell): 2.3 min on 16 vCPUs (AMD EPYC).", "The learned potential PET-OMat, relaxation, and quasi-harmonic phonons in supercells (40-atom unit cell): 1.7 min on 16 vCPUs (AMD EPYC).", "r²SCAN single point, 14 runs (40 atoms, 4×4×4 k-mesh): 17 to 35 s each on 4 vCPUs (AMD EPYC), summing to 5.4 min.", "r²SCAN single point, 12 runs (80 atoms, 36 k-points): 70 s to 1.7 min each on 16 vCPUs (AMD EPYC), summing to 17 min.", "Together these used 6.5 vCPU-hours."]}}